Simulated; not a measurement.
{"title": "Selective deposition: a molecule's loss from a full layer of EtI [iodoethane] on bare Mo(110), by heat", "notation": "A star marks what is bound to the surface. Where an atom or a bond is called the face's, it may be the layer's.", "scope": "Only a few sorts of loss were searched, and “the by-product” is whatever leaves the layer. The molecule's going back as it came isn't among them. No other isomer of what leaves was searched.", "series": [{"series": "Selective deposition: a molecule's loss from a layer of EtI [iodoethane] on each surface, by heat", "what_changes": "the surface"}, {"series": "Selective deposition: a molecule's loss from a layer of each inhibitor on bare Mo(110), by heat", "what_changes": "the inhibitor"}], "method": {"slab": "The slab was cut from the bulk crystal, with 4 atomic layers. The lowest 2 are held at the bulk's places. Its pattern was then repeated in a wider cell. It carries a layer of C₂H₅ and I from EtI, held by C–Mo bonds (EtI → C₂H₅* + I*), with 4 in the cell, or 2.6 per nm². Learned potentials proposed that packing, and it's full by our own criterion. For each sort of loss up to three molecules were tried, from the half that the potential finds better held (or the nearest pairs, for a disulfide), and the easiest is given. A weaker one may go sooner, and the last ones later. For this record DFT relaxed all but the 44 held atoms of the slab's 120 (Mo₈₈C₈H₂₀I₄), in a periodic cell of 12.96 by 13.34 Å at 117° (1.54 nm²) that is 25 Å high.", "dft": "Plane-wave PAW DFT, with a cutoff of 510 eV (around which the plane waves fade out), a 2×2 mesh of k-points shifted from Γ by 0.5 and 0.5 of a step, Gaussian smearing of 0.2 eV and a dipole correction. Each gas is one molecule in a box, at the same cutoff. Structures were converged on r²SCAN+rVV10's own forces, to 0.03 eV/Å unless a doubt says otherwise, by our optimiser, in which a learned potential only chooses the next point. Each energy is then a single point with a search for lower electronic states, magnetic ones included. The values in optB88-vdW, rev-vdW-DF2 and RPBE are such single points on r²SCAN+rVV10's structures, and not those methods' own minima or saddles. RPBE has no dispersion term, so can put a state that dispersion binds, as it does a large adsorbed molecule, far too high.", "search_for_reactions": "The sorts of reaction were chosen by rule, from the molecule's groups and the face's sites. Each was searched with the potential PET-MAD (PET-MAD-S 1.6, learned from r²SCAN without spin), with D3(BJ) added, from many conformers at a few sites of each kind, by climbing from half-made bonds and by driving them. DFT followed the likeliest paths of the likeliest sorts, going by their tops and by how firmly their products are held. A product is its own path's, and a lower one may lie at another site. A saddle has a negative curvature in DFT, and was followed down on both sides. No barrier was searched for between the layer and a path's own start. A lower path, or another reaction altogether, may exist.", "warnings": "The optimiser's points go through the program's interface for dynamics, which can warn of a trajectory's energy whenever the search jumps to an unrelated structure. A real change of electronic state at a given structure shows against its single point, and is then listed as a doubt.", "states": "All of these are r²SCAN+rVV10's, unless a key names another method. An atom's number is its place in the cell, and a bonded neighbour is any atom within about 1.3 times the sum of the covalent radii, which at a saddle can be a mere contact. Energies count from the surface before the step, with any arriving gas far away. An imaginary wavenumber is from DFT's curvature along a direction that the optimiser's model gave, so its size is a lower limit. Where a molecule has no bound empty level, its LUMO is a state of its box. The dipole is the whole cell's, and is positive where its positive end is on top. Lists of vibrations hold the other atoms still, and so can give a smaller imaginary one. Positions are those of the molecule and the atoms that hold it, with the vacuum along +z."}, "known_errors": ["This method's transition states missed our check against measurements: r²SCAN+rVV10 put 18 of 19, mostly of small molecules on silicon and metals, lower against the gas than experiments do, and was off by 0.38 eV on average (76% of their mean size, or 3.7 decades in a rate at 250 °C), and rev-vdW-DF2 by 0.30 eV (59%). A second check judged r²SCAN+rVV10's mean errors by pass marks that we fixed beforehand. Its measurements are mostly of small molecules, and its desorptions mostly of weakly bound ones, near 200 K. The 55 free-energy barriers to desorption from metals were 22% off, mostly too high, which passes, but is no better than guessing one value for all (rev-vdW-DF2 was 30% off, mostly too low, and misses). Without Au and Ag r²SCAN+rVV10's error is 32%, which would miss. The 31 on bare oxides and graphite were 18% off, which passes (rev-vdW-DF2 was 29% off, and misses). The 20 prefactors of desorption were 1.5 decades off, mostly too high, which only just passes, but is no better than guessing one value for all. The 16 free-energy barriers to a first reaction on metals were 26% off, mostly too low, which misses (rev-vdW-DF2 was 26% off, mostly too low, and misses). The 14 free-energy barriers to a layer's decomposition on metals were 51% off, mostly too high, which misses, and is no better than guessing one value for all (rev-vdW-DF2 was 50% off, and misses). The worst was four times too high, in a perfect layer that left its fragments no free site, and 3 more layers gave no value. The 10 chances that a precursor reacts at a collision were 4.2 decades off, too high in 8, which misses, and is no better than guessing one value for all (rev-vdW-DF2 was 4.0 decades off, too high in 8, and misses). About half of those references are our estimates from the dose that saturates a face, whereas the calculation is for its best site. The 12 chances that H₂ or CH₄ reacts at a collision with a metal were 1.6 decades off, too high in 12, which passes (rev-vdW-DF2 was 1.0 decades off, too high in 10, and passes). The 43 full layers' densities were 27% off, which misses. On metals the outcome was right for 42 of 43 molecules that react on heating, and 18 of 27 that leave whole, which misses. Another 5 of its slowest cases hadn't ended. No rate was checked for a precursor of Mo, Ru or Hf, on a native oxide, or for any precursor on a layer.", "Outside the rates, energies are electronic ones, extrapolated to no smearing, with no zero-point, thermal or entropy terms and no spin–orbit coupling. They hold for this slab and coverage, and the slab's size wasn't varied for this case.", "The layer is one small, perfect patch, and its neighbours' rearranging adds noise to every energy. A molecule beside a gap, a step or an earlier loss may go much sooner. One that has made further bonds to the face or to its neighbours, which this layer leaves out, may go much later.", "These are calculated steps on ideal slabs, and no forecast of whether or where a film grows, even where the methods agree. A rule that we built on such steps called 22 of 50 published cases of selective deposition rightly (44%), where always saying “no selectivity” gets 25."], "doubts": ["Some of these results are doubtful; see the notes after them."], "reactions": [{"sort": "loss of a β hydrogen", "equation": "C₂H₅* → C₂H₄ + H*", "reacting_bonds": {"where_the_path's_search_began": "with that hydrogen brought to a Mo atom bonded to two C and ten Mo, for the second molecule that was tried", "bonds_to_break": ["C113–H116"], "pairs_that_the_search_drew_together": ["H116–Mo68"], "bonds_free_to_break_or_stay": ["C113–Mo68", "C114–Mo68", "C114–Mo86", "C114–Mo88"]}, "outcome": "One saddle was found on the path.", "values": [{"quantity": "energy of the highest saddle, from the surface before it", "eV": {"r²SCAN+rVV10": 0.31, "optB88-vdW": 0.33, "rev-vdW-DF2": 0.29, "RPBE": 0.34}, "agreement": "The slab's 3 methods with dispersion agree on the sign, and span 0.04 eV, or 13% of r²SCAN+rVV10's value. RPBE, without dispersion, has the same sign as r²SCAN+rVV10."}, {"quantity": "reaction energy with all the products on the surface, from the surface before it", "eV": {"r²SCAN+rVV10": -0.01, "optB88-vdW": 0.03, "rev-vdW-DF2": 0.0, "RPBE": 0.08}, "agreement": "The slab's 3 methods with dispersion lie on both sides of zero, and span 0.04 eV."}, {"quantity": "reaction energy with the by-product in the gas, from the surface before it", "eV": {"r²SCAN+rVV10": 1.22, "optB88-vdW": 1.03, "rev-vdW-DF2": 1.07, "RPBE": 0.25}, "agreement": "The slab's 3 methods with dispersion agree on the sign, and span 0.19 eV, or 16% of r²SCAN+rVV10's value. RPBE, without dispersion, has the same sign as r²SCAN+rVV10."}, {"quantity": "desorption energy of the by-product, which includes the surface's relaxation afterwards, with no barrier searched for", "eV": {"r²SCAN+rVV10": 1.23, "optB88-vdW": 1.0, "rev-vdW-DF2": 1.07, "RPBE": 0.16}, "agreement": "The slab's 3 methods with dispersion agree on the sign, and span 0.23 eV, or 19% of r²SCAN+rVV10's value. RPBE, without dispersion, has the same sign as r²SCAN+rVV10."}], "states": [{"state": "the path's start", "is": "a minimum", "energy_eV": 0.0, "lengths_Å": {"C113–H116": 1.15, "H116–Mo68": 2.05, "C113–Mo68": 2.52, "C114–Mo68": 2.26, "C114–Mo86": 2.61, "C114–Mo88": 2.43}}, {"state": "the saddle", "is": "a saddle", "energy_eV": 0.31, "lengths_Å": {"C113–H116": 1.59, "H116–Mo68": 1.8, "C113–Mo68": 2.32, "C114–Mo68": 2.27, "C114–Mo86": 2.73, "C114–Mo88": 2.46}, "imaginary_wavenumber_per_cm": 929, "bonded_neighbours_Å": {"Mo68": "H116 1.80, C114 2.27, C113 2.32, 10 Mo at 2.71 to 3.20", "Mo86": "10 Mo at 2.68 to 3.15, I112 2.98", "Mo88": "H119 2.16, C114 2.46, 10 Mo at 2.64 to 3.16", "C113": "H117 1.09, H115 1.09, C114 1.46, Mo68 2.32", "C114": "H118 1.10, H119 1.12, C113 1.46, Mo68 2.27, Mo88 2.46", "H116": "Mo68 1.80"}, "bader_charges_e": {"Mo68": 0.37, "Mo86": 0.17, "Mo88": 0.13, "C113": -0.14, "C114": -0.39, "H116": -0.22}, "work_function_eV": 3.49, "dipole_e_Å": 1.15}, {"state": "the path's end", "is": "a minimum", "energy_eV": -0.01, "lengths_Å": {"C113–H116": 2.34, "H116–Mo68": 1.87, "C113–Mo68": 2.22, "C114–Mo68": 2.3, "C114–Mo86": 2.62, "C114–Mo88": 2.4}, "bonded_neighbours_Å": {"Mo68": "H116 1.87, C113 2.22, C114 2.30, 10 Mo at 2.72 to 3.22", "Mo86": "C114 2.62, 10 Mo at 2.70 to 3.16, I112 2.98", "Mo88": "H119 2.09, C114 2.40, 10 Mo at 2.63 to 3.16", "C113": "H117 1.09, H115 1.09, C114 1.45, Mo68 2.22", "C114": "H118 1.10, H119 1.13, C113 1.45, Mo68 2.30, Mo88 2.40, Mo86 2.62", "H116": "Mo68 1.87, Mo72 1.96, Mo69 1.98"}, "bader_charges_e": {"Mo68": 0.5, "Mo86": 0.18, "Mo88": 0.14, "C113": -0.2, "C114": -0.42, "H116": -0.43}, "work_function_eV": 3.55, "dipole_e_Å": 1.1, "other_bonds_since_the_reactants": "Mo69–H116 and Mo72–H116 formed"}, {"state": "the surface after the step", "is": "a minimum", "lengths_Å": {"H116–Mo68": 1.91}, "bonded_neighbours_Å": {"Mo68": "H116 1.91, 10 Mo at 2.63 to 3.17", "Mo86": "10 Mo at 2.67 to 3.16, I112 2.87", "Mo88": "10 Mo at 2.64 to 3.16", "H116": "Mo68 1.91, Mo72 2.01, Mo69 2.03"}, "bader_charges_e": {"Mo68": 0.13, "Mo86": 0.06, "Mo88": -0.04, "H116": -0.49}, "work_function_eV": 3.6, "dipole_e_Å": 1.06, "other_bonds_since_the_reactants": "Mo69–H116 and Mo72–H116 formed"}, {"state": "the leaving gas", "is": "a molecule of C₂H₄", "bonded_neighbours_Å": {"C113": "H117 1.08, H115 1.08, C114 1.32", "C114": "H119 1.08, H118 1.08, C113 1.32"}, "bader_charges_e": {"C113": -0.03, "C114": -0.03}, "homo_lumo_gap_eV": {"r²SCAN+rVV10": 6.24}}], "vibrations_at_its_top": {"method": "r²SCAN+rVV10, harmonic, with imaginary wavenumbers written as negative", "moving_atoms": "C2H5", "zero_point_energy_less_the_reactants_eV": -0.13, "wavenumbers_per_cm": [3156, 3074, 2971, 2686, 1736, 1439, 1345, 1209, 1102, 1082, 1036, 954, 837, 670, 503, 352, 333, 239, 179, 138, -928]}, "positions_Å": {"the saddle": "Mo68 4.19 11.35 12.71; Mo86 6.89 11.82 12.67; Mo88 4.63 14.02 12.62; C113 4.06 11.47 15.02; C114 4.99 12.48 14.51; H115 4.52 10.66 15.59; H116 3.28 10.51 14.03; H117 3.13 11.82 15.45; H118 6.02 12.37 14.86; H119 4.67 13.54 14.72", "the surface after the step": "Mo68 4.23 11.35 12.59; Mo69 3.81 8.67 12.67; Mo72 1.50 10.85 12.64; Mo86 6.86 11.81 12.65; Mo88 4.59 14.02 12.59; H116 3.11 10.28 13.70"}}], "rates": {"about": "Rates are by transition-state theory, from each named method's energies on r²SCAN+rVV10's structures, with a value for each temperature. The spread is the range of the methods' logarithms. rev-vdW-DF2 and optB88-vdW are close kin, so their agreement shows little. Gases are ideal, with their translation, rigid rotation, symmetry number and spin. Calculated vibrations are r²SCAN+rVV10's harmonic ones, of the whole molecule and of the surface's light atoms that it engages. A small imaginary one counts as real, and any under 50 cm⁻¹ is raised to that. Every site is taken to cover 0.2 nm², to match the calculated one, to ignore its neighbours and to trap each molecule that strikes it while it's empty. Desorption follows from that by detailed balance. “At once” marks a constant over kT/h, about 10¹³ s⁻¹, where this theory fails and no spread is given. A reaction's rate is how fast an unreacted site is converted for good, if that were its only reaction. A layer's group that leaves as a molecule counts as lost only once it's in the gas. Tunnelling, other conformers and a weakly bound molecule's free gliding are left out, so the spread isn't the whole error. These are single steps on an ideal face, and not rates of growth.", "celsius": [150, 250, 350, 450], "reactions": [{"equation": "C₂H₅* → C₂H₄ + H*", "vibrations": "calculated", "over_its_transition_state": {"log10_prefactor_per_second_at_250_C": 13.2, "arrhenius_activation_energy_eV_at_250_C": {"r²SCAN+rVV10": 0.22, "rev-vdW-DF2": 0.2, "optB88-vdW": 0.24}, "log10_rate_constant_per_second": {"r²SCAN+rVV10": [10.6, 11.1, 11.4, 11.7], "rev-vdW-DF2": [10.8, 11.3, 11.6, 11.8], "optB88-vdW": [10.3, 10.9, 11.2, 11.5], "spread": [0.5, 0.4, 0.4, 0.3]}}, "log10_reverse_rate_constant_per_second": {"r²SCAN+rVV10": [9.6, 10.4, 10.9, 11.2], "rev-vdW-DF2": [10.0, 10.7, 11.2, 11.5], "optB88-vdW": [9.9, 10.6, 11.0, 11.4], "spread": [0.4, 0.3, 0.3, 0.3]}, "desorption_of_its_by_product": {"log10_prefactor_per_second_at_250_C": 17.3, "arrhenius_activation_energy_eV_at_250_C": {"r²SCAN+rVV10": 1.19, "rev-vdW-DF2": 1.03, "optB88-vdW": 0.96}, "log10_rate_constant_per_second": {"r²SCAN+rVV10": [3.2, 5.9, 7.7, 9.0], "rev-vdW-DF2": [5.0, 7.4, 9.0, 10.1], "optB88-vdW": [5.9, 8.1, 9.6, 10.6], "spread": [2.7, 2.2, 1.9, 1.6]}}, "log10_rate_per_site_per_second": {"r²SCAN+rVV10": [3.1, 5.8, 7.6, 8.9], "rev-vdW-DF2": [5.0, 7.3, 8.8, 9.9], "optB88-vdW": [5.8, 7.9, 9.3, 10.3], "spread": [2.7, 2.1, 1.7, 1.4]}}]}, "notes_on_the_results": {"doubts": ["The layer is crowded, in that its weakest molecule gains 0.7 eV less than a lone one in r²SCAN+rVV10. Any one molecule's loss can relieve that, so a fast loss may only thin the layer."]}, "run_times": ["r²SCAN+rVV10 relaxation, with the learned potential PET-MAD choosing the steps, 2 runs (114 to 120 atoms): 171 to 539 s each on 16 vCPUs (AMD EPYC, Intel Xeon).", "r²SCAN+rVV10 single point, with a search for lower electronic states, 5 runs (114 to 120 atoms): 1,098 to 2,535 s each on 16 vCPUs (Intel Xeon).", "search for the step's paths with the learned potential PET-MAD and D3(BJ) (120 atoms): 1,699 s on 32 vCPUs (AMD EPYC).", "r²SCAN+rVV10 search for saddles and their ends in the DFT code, with the learned potential PET-MAD choosing the steps (120 atoms): 5,018 s on 16 vCPUs (Intel Xeon).", "r²SCAN+rVV10 relaxation of a molecule in the DFT code, with the learned potential PET-MAD choosing the steps (6 atoms): 19 s on 8 vCPUs (Intel Xeon).", "r²SCAN+rVV10 single point of a molecule in the DFT code, with a search for lower electronic states (6 atoms): 33 s on 8 vCPUs (Intel Xeon).", "rev-vdW-DF2 single point of a molecule in the DFT code, with a search for lower electronic states (6 atoms): 58 s on 8 vCPUs (Intel Xeon).", "optB88-vdW single point of a molecule in the DFT code, with a search for lower electronic states (6 atoms): 57 s on 8 vCPUs (Intel Xeon).", "RPBE single point of a molecule in the DFT code, with a search for lower electronic states (6 atoms): 39 s on 8 vCPUs (Intel Xeon).", "rev-vdW-DF2 single point, with a search for lower electronic states (120 atoms): 602 s on 16 vCPUs (Intel Xeon).", "optB88-vdW single point, with a search for lower electronic states (120 atoms): 597 s on 16 vCPUs (Intel Xeon).", "RPBE single point, with a search for lower electronic states (120 atoms): 665 s on 16 vCPUs (Intel Xeon).", "rev-vdW-DF2 single points on 3 structures in the DFT code, with a search for lower electronic states (120 atoms): 1,083 s on 16 vCPUs (AMD EPYC).", "optB88-vdW single points on 3 structures in the DFT code, with a search for lower electronic states (120 atoms): 2,637 s on 16 vCPUs (Intel Xeon).", "RPBE single points on 3 structures in the DFT code, with a search for lower electronic states (120 atoms): 4,290 s on 16 vCPUs (Intel Xeon).", "r²SCAN+rVV10 force constants by finite differences in the DFT code, 5 runs (114 to 120 atoms): 618 to 4,907 s each on 16 vCPUs (AMD EPYC, Intel Xeon).", "r²SCAN+rVV10 force constants by finite differences in the DFT code (6 atoms): 313 s on 8 vCPUs (Intel Xeon)."]}